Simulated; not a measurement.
{"property": "XPS core-level shifts at a defect", "host": "monoclinic ZrO₂", "formula": "ZrO2", "space_group": "P2_1/c", "defect": "C on a site of O next to Ga on a site of Zr", "symbol": "C_O–Ga_Zr(+1)", "charge": 1, "series": ["Core-level shifts of C in monoclinic ZrO₂", "Core-level shifts of Ga in monoclinic ZrO₂", "Core-level shifts of the host's atoms around a guest on a site of O next to Ga on a site of Zr in monoclinic ZrO₂"], "method": "Every value is calculated by DFT, and not measured, in the plane-wave PAW program VASP 6.6.1. The cell has 144 sites, on a lattice from r²SCAN in our DFT code, with one mean-value k-point, a cutoff of 410 eV, a finer grid for the density than usual and the PAW files C, Ga_d_GW, O and Zr_sv. The start is the lowest state of this charge in an earlier search of many sites, shapes and spins, in r²SCAN and HSE06. Its relaxation is in the meta-GGA r²SCAN, as a closed shell. That state's bonds, charges and core levels are used to choose at most three atoms, within 5.5 Å of the defect. On that structure, r²SCAN, the screened hybrid HSE06 and the GGA PBEsol give each one's binding energy as the difference of two total energies (ΔSCF), without and with a whole core hole. Its electron leaves the cell, the valence electrons relax, and the atoms and the other core electrons are held. The hole has no spin, and there is no spin–orbit coupling. Such an energy holds a constant of the PAW file, so only its shift is given, from a reference in the same supercell. Our own code aligns each cell with the perfect one by its far atoms' core levels, and takes out the potential of a charged defect's images, as Kumagai and Oba's point charges (Phys. Rev. B 89, 195205) in the crystal's calculated static permittivity. Bader charges are from critic2, with the smooth valence density summed in the whole density's basins, so they can differ from all-electron ones. The warm-ups start from neutral atoms' density, which in a charged cell draws a harmless warning from VASP's mixer (BRMIX).", "definitions": "A positive shift is to a higher binding energy. It's that between two peaks of one sample, with one Fermi level, in the limit of few defects. A defect that moves the Fermi level also moves all the peaks together, which isn't counted. A charged defect's own potential is counted, with no screening by free carriers or by a nearby defect of the other sign. The initial-state part is from the Kohn–Sham core level in the ground state, and the screening part is the rest, which is negative where the electrons screen the hole better than at the reference. The final state is the one that an SCF with a closed shell reached, and there are no satellites, widths or intensities. Few atoms lie beside a dilute defect, so a shift doesn't show that its peak could be seen. A small v is a vacancy.", "lab_check": "This method missed its lab check, whose mark was a mean miss of 25%. On 36 shifts of a host's atom with one or two known bonds changed, r²SCAN's mean miss was 0.63 eV, or 56% of the measured shifts' mean size (59% in HSE06 and 52% in PBEsol). Of the 34 that were measured at 0.3 eV or more, it gave 33 the right sign and 1 almost no shift, but it gave the smaller shift of Si–H in silicon the wrong sign. All are lines of O, C, Si, Ge or As, so no metal's line was checked, and none was measured at a lone defect in a bulk crystal. They are of the same bond at a surface, at an interface or in a film, where its strain, screening and charge differ. Our shift was too large in 13 of the 14 where our defect was charged (mostly O–H), and too small in 15 of the 22 where it was neutral. On 6 shifts between two forms of a guest, mostly in heavily doped or implanted samples, r²SCAN's mean miss was 2.55 eV (89%), with every sign right. Most of that miss is from two shifts in SiO₂ between forms of opposite charge, which it made about 2.5 times too large.", "known_error": "In our tests in r²SCAN, a cell about twice as large moved 35 shifts at 16 charged defects by a mean 0.02 eV (1.5% of their mean size) and at most 0.08, and 12 shifts at 6 neutral ones by a mean 0.04 eV (6%) and at most 0.15, at a deep defect in silicon. A cutoff of 600 eV with harder PAW files for the light elements moved 20 shifts by a mean 0.01 eV (0.7%). Like atoms' core levels in the perfect cells differ by up to 0.04 eV, and mostly by under 0.01, so a shift of under 0.1 eV means little. Searching 61 defects again, with three times the random moves, found a lower state at 7 of their 183 stable charges (4%).", "lines": [{"line": "C 1s", "atom": "C1", "which": "the defect's own C", "neighbours_in_r²SCAN": "2 O at 1.43 to 1.44 Å, 1 Ga at 1.89 Å and 1 Zr at 2.40 Å", "Bader_charge_in_r²SCAN_e": 0.24, "against": "the line of C_i(+4) in the same crystal", "note": "With the hole in the reference the lowest empty level lies only 0.04 eV in r²SCAN and 0.03 eV in PBEsol above the highest filled one, at this k-point, and the far atoms feel only part of the charge that they do of a hole in the perfect crystal (74% in PBEsol). So some charge may have fallen towards that hole, or another final state may lie close by, and this shift is less sure.", "shift_eV": {"r²SCAN": -6.71, "HSE06": -7.16, "PBEsol": -6.09}, "agreement_between_methods": "The three methods agree on the sign. They span 1.07 eV, or 16% of their mean size.", "parts_in_r²SCAN_eV": {"initial_state": -5.6, "screening": -1.11}, "alignment_and_images_included_in_r²SCAN_eV": -0.63, "reference_sites_in_r²SCAN": [{"neighbours": "3 O at 1.28 to 1.30 Å and 3 Zr at 2.48 to 2.87 Å", "Bader_charge_e": 2.3}]}, {"line": "Ga 2p", "atom": "Ga2", "which": "the defect's own Ga", "neighbours_in_r²SCAN": "1 C at 1.89 Å and 4 O at 1.93 to 2.04 Å", "Bader_charge_in_r²SCAN_e": 1.72, "against": "the line of Ga_Zr(-1) in the same crystal", "shift_eV": {"r²SCAN": -0.31, "HSE06": -0.34, "PBEsol": -0.24}, "agreement_between_methods": "The three methods agree on the sign. They span 0.10 eV, or 34% of their mean size.", "parts_in_r²SCAN_eV": {"initial_state": 0.01, "screening": -0.32}, "alignment_and_images_included_in_r²SCAN_eV": 0.33, "reference_sites_in_r²SCAN": [{"neighbours": "6 O at 1.93 to 2.25 Å", "Bader_charge_e": 1.99}]}, {"line": "Zr 3d", "atom": "Zr9", "which": "the Zr whose bonds the defect changes most, or one of several such, which is on or near a site of its own, 2.1 Å from the nearest part of the defect", "neighbours_in_r²SCAN": "6 O at 2.05 to 2.28 Å and 1 C at 2.40 Å", "Bader_charge_in_r²SCAN_e": 2.51, "against": "the line of Zr in the perfect crystal", "shift_eV": {"r²SCAN": -0.44, "HSE06": -0.5, "PBEsol": -0.37}, "agreement_between_methods": "The three methods agree on the sign. They span 0.13 eV, or 30% of their mean size.", "parts_in_r²SCAN_eV": {"initial_state": -0.08, "screening": -0.36}, "alignment_and_images_included_in_r²SCAN_eV": 0.08, "reference_sites_in_r²SCAN": [{"neighbours": "7 O at 2.05 to 2.27 Å", "Bader_charge_e": 2.67}]}], "structure_in_r²SCAN": {"shape": "One C lies between the sites, with 2 O at 1.43 to 1.44 Å, 1 Ga at 1.89 Å and 1 Zr at 2.40 Å. One Ga lies 0.63 Å from a 7-fold site of Zr, with 1 C at 1.89 Å and 4 O at 1.93 to 2.04 Å. A 3-fold site of O is empty, 1.63 Å from the C and 2.53 Å from the Ga. Those two atoms are 1.89 Å apart. The empty site of O is of kind 2 of 2, which has 3 Zr at 2.05 to 2.16 Å in the perfect crystal.", "largest_force_eV_per_Å": 0.03, "triplet_above_the_closed_shell_at_this_structure_and_k_point_eV": 2.32, "nearest_and_most_shifted_atoms": {"columns": "atom, x, y and z (Å from the defect's middle), Bader charge (e), and initial-state shift (eV; C 1s, Ga 2p, O 1s and Zr 3d) from its own site in the perfect crystal, or for one of the defect's own atoms from its reference", "rows": ["C1 -0.727 -0.069 0.377 +0.24 -5.60", "Ga2 1.043 0.448 0.796 +1.72 +0.01", "O3 -1.602 1.042 0.614 -1.24 +1.23", "O4 -0.963 -1.133 1.319 -1.24 +0.89", "O5 1.223 1.798 2.169 -1.34 +0.20", "O6 2.024 -0.855 -0.336 -1.37 +0.35", "O7 1.630 1.862 -0.471 -1.35 +0.27", "O8 1.596 -0.767 2.341 -1.36 +0.24", "Zr9 -2.149 0.690 -1.399 +2.51 -0.08", "Zr10 0.968 -1.974 -1.904 +2.64 +0.54", "O11 0.025 -1.048 -3.556 -1.33 +0.36", "O12 -0.829 2.105 -2.071 -1.32 +0.31", "O13 -3.270 -0.907 -0.248 -1.35 +0.10", "O14 -0.844 -2.925 -2.095 -1.31 +0.25", "O15 -2.741 -0.774 -2.826 -1.36 +0.16", "O16 3.880 1.364 0.460 -1.31 +0.13", "Zr17 0.008 -1.862 3.320 +2.68 +0.37", "Zr18 -2.511 2.892 1.205 +2.67 +0.39", "O19 1.943 -3.407 -3.085 -1.34 +0.47"]}, "references": {"C_i(+4)": "One C lies between the sites, with 3 O at 1.28 to 1.30 Å and 3 Zr at 2.48 to 2.87 Å.", "Ga_Zr(-1)": "One Ga lies on a 7-fold site of Zr, with 6 O at 1.93 to 2.25 Å."}, "primitive_cell_Å": ["5.1534 0.0000 -0.0098", "0.0000 5.2249 0.0000", "-0.8617 0.0000 5.2606"], "supercell_matrix": [[-1, -2, -1], [1, -2, 1], [-2, 1, 1]], "nearest_image_Å": 12.5}, "run_times": ["r²SCAN relaxation in VASP, with core levels and a triplet's single point, 3 runs (144 to 145 atoms): 1,028 to 1,175 s each on 16 vCPUs (AMD EPYC).", "r²SCAN relaxation of the perfect cell in VASP, with core levels (144 atoms): 244 s on 16 vCPUs (Intel Xeon).", "r²SCAN single point in VASP, and its Bader charges in critic2, 4 runs (144 to 145 atoms): 370 to 491 s each on 16 vCPUs (AMD EPYC).", "r²SCAN single points without a core hole and with each, in VASP, from a semilocal warm-up, 5 runs (144 to 145 atoms): 432 to 1,642 s each on 16 vCPUs (AMD EPYC, Intel Xeon).", "HSE06 single point without a core hole, in VASP, from a semilocal warm-up, 4 runs (144 to 145 atoms): 681 to 1,699 s each on 16 vCPUs (AMD EPYC, Intel Xeon).", "HSE06 single point with a core hole, in VASP, from a semilocal warm-up, 8 runs (144 to 145 atoms): 877 to 1,639 s each on 16 vCPUs (AMD EPYC).", "PBEsol single points without a core hole and with each, in VASP, from a semilocal warm-up, 5 runs (144 to 145 atoms): 292 to 395 s each on 16 vCPUs (AMD EPYC, Intel Xeon).", "PBEsol single point without a core hole, in VASP, from a semilocal warm-up (144 atoms): 203 s on 16 vCPUs (AMD EPYC)."]}